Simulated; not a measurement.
{"title": "The binding of Co–S pairs in Cu", "host": {"structure": "face-centred cubic", "space_group": "Fm-3m (225)", "sites_in_the_supercell": 108, "its_shortest_side_Å": 10.7}, "method": "Plane-wave PAW DFT in VASP 6.6.1, at 0 K and with no zero-point energy, in one periodic supercell of the ideal crystal. The learned potential PET-MAD proposed starts, and r²SCAN relaxed them. PBEsol and RPBE are single points on those structures, scaled to each one's own volume, and might themselves prefer others. All three share r²SCAN's corrections for a denser k-mesh and for elastic images. Relaxations were at a fixed lattice, at 420 eV on a 2×2×2 shifted mesh. The pairs' began shaken, and any symmetry that they nearly ended with was then made exact. The guests' values are from final single points at 500 eV, on a 4×4×4 shifted mesh, with Gaussian smearing of 0.2 eV extrapolated to none. The denser mesh is 6×6×6 shifted, with r²SCAN's density held, so VASP warns of its stress and forces, which aren't used. The potential relaxed 16 placings of the pair, and r²SCAN 3 of those: the nearest few, and the potential's lowest. So a lower form, or a bound one further apart, can have been missed. Sites are compared without the correction for images, with a replaced atom going to the bulk. Alone, Co was relaxed with spin. The pairs were relaxed with spin, from one set of starting moments. A run with spin began with a few cycles of PBEsol+U, which aren't meant to converge, so that its moments started full. No value has a U.", "definitions": "A binding energy is the total energy of the two lone guests' cells, less that of the pair's cell and the perfect one, so it's positive where they attract. It's corrected for each cell's elastic energy with its periodic images, by point dipoles in an anisotropic continuum, from r²SCAN's stresses and stiffness in all three methods. Each guest is on the site that r²SCAN found lowest for it alone, of those listed as tried, and may shift in a pair. Only the lowest place of each sort is given, and another, such as a second kind of void, can lie within 0.03 eV. The host lacks only the atoms that the guests replace. No further vacancy, antisite or third guest takes part, and nothing precipitates, though any of those may lie far lower. Spins are collinear, with no spin–orbit coupling. A relaxation volume is that by which the free crystal would swell, and a moment is that in the atom's own sphere. A guest's neighbours are the host's atoms up to 0.35 Å beyond its nearest. A lone guest's offset of under 0.1 Å from its site may only be left from a shaken start.", "lab_check": "Pairs of two substitutional guests narrowly missed one of our marks against measurements. For five first-neighbour pairs of In in Cu and Ag, measured by perturbed angular correlation (tabulated by Baumvol et al., Phys. Rev. B 22, 5115), r²SCAN's mean error is 0.032 eV, or 29% of their mean binding, where the mark was 30%. But its mean error in their differences is 78% of the mean difference, where the mark was 70%. The sign is right in those five, and in five of six others of In in Ag (measured by Sternik and Królas). The sixth, In–Mn, attracts in the lab, while r²SCAN finds next to no binding. No other host, and no non-metal guest, was checked.", "known_errors": "The cell's size is probably the largest error. Going from 108 to 256 atoms moved r²SCAN's binding energy of the closest pair by 0.004 eV (2%) for Al–Al in Cu and 0.005 (10%) for Cu–Cu in Al, but by 0.08 (48%) for Ti–O in Al, whose greatest fell by 0.06 (60%). So one of under about 0.1 eV may be the cell's, even where the methods agree. Relaxing at the coarser settings can leave 0.02 eV, which is 20% of a weak binding of 0.1 eV. In five cases, denser meshes moved r²SCAN's by up to 0.024 eV (at most 14% of a case's largest), and the other two methods', with the shared correction, by up to 0.04 (at most 42%). In two, a higher cutoff with harder datasets moved them by up to 0.008 eV (5%). Those tests moved a lone guest's relaxation volume by up to 1.3 Å³ (20%). A harder search with the same potential, from another seed, found no lower pair in 6 of 6 cases. All these tests were in Al or Cu, but for one of the self-consistent mesh in Mo. Halving the smearing moves a binding energy by 0.005 eV on average (5% of a weak one), and by up to 0.025. No second code has repeated these values.", "host's_volume_per_atom_Å³": {"r²SCAN": 11.39, "PBEsol": 11.31, "RPBE": 12.41}, "lone_guests_in_r²SCAN": {"Co": {"site": "in place of Cu", "neighbours_Å": "12 Cu at 2.53", "off_its_site_Å": 0.0, "Bader_charge": 0.2, "moment_μB": 1.87, "relaxation_volume_Å³": 0.6, "principal_elastic_dipoles_eV": [0.6, 0.6, 0.6]}, "S": {"site": "in place of Cu", "other_sites_tried_eV_above_it": {"between the sites": 2.01}, "neighbours_Å": "2 Cu at 2.53, 1 Cu at 2.54, 2 Cu at 2.55, 2 Cu at 2.56, 2 Cu at 2.58, 1 Cu at 2.59, 2 Cu at 2.60", "off_its_site_Å": 0.05, "Bader_charge": -0.75, "relaxation_volume_Å³": 4.1, "principal_elastic_dipoles_eV": [4.2, 4.2, 4.2]}}, "pairs": [{"distance_Å": 2.36, "binding_energy_eV": {"r²SCAN": 0.027, "PBEsol": 0.19, "RPBE": 0.13}, "of_which_the_corrections_eV": {"for_images": 0.0, "to_the_densest_mesh": -0.01}, "r²SCAN": {"their_sites'_distance_Å": 2.53, "shared_neighbours": 4, "change_in_relaxation_volume_Å³": -0.5, "host's_largest_move_Å": 0.06, "Co": {"neighbours_Å": "4 Cu at 2.53, 1 Cu at 2.54, 2 Cu at 2.55, 4 Cu at 2.56", "off_its_site_Å": 0.01, "Bader_charge": 0.23, "moment_μB": 1.71}, "S": {"neighbours_Å": "4 Cu at 2.51, 2 Cu at 2.55, 4 Cu at 2.65, 1 Cu at 2.74", "off_its_site_Å": 0.16, "Bader_charge": -0.76, "moment_μB": 0.0}}}, {"distance_Å": 3.59, "binding_energy_eV": {"r²SCAN": -0.062, "PBEsol": -0.045, "RPBE": -0.053}, "of_which_the_corrections_eV": {"for_images": 0.001, "to_the_densest_mesh": -0.002}, "r²SCAN": {"their_sites'_distance_Å": 3.57, "shared_neighbours": 4, "change_in_relaxation_volume_Å³": 0.0, "host's_largest_move_Å": 0.04, "Co": {"neighbours_Å": "4 Cu at 2.52, 4 Cu at 2.54, 4 Cu at 2.55", "off_its_site_Å": 0.03, "Bader_charge": 0.19, "moment_μB": 1.89}, "S": {"neighbours_Å": "4 Cu at 2.56, 8 Cu at 2.57", "off_its_site_Å": 0.01, "Bader_charge": -0.75, "moment_μB": 0.0}}}, {"distance_Å": 4.39, "binding_energy_eV": {"r²SCAN": 0.012, "PBEsol": 0.042, "RPBE": 0.03}, "of_which_the_corrections_eV": {"for_images": 0.0, "to_the_densest_mesh": -0.003}, "r²SCAN": {"their_sites'_distance_Å": 4.37, "shared_neighbours": 2, "host's_largest_move_Å": 0.04, "Co": {"neighbours_Å": "2 Cu at 2.52, 8 Cu at 2.53, 2 Cu at 2.54", "off_its_site_Å": 0.0, "Bader_charge": 0.2, "moment_μB": 1.87}, "S": {"neighbours_Å": "7 Cu at 2.56, 5 Cu at 2.57", "off_its_site_Å": 0.01, "Bader_charge": -0.75, "moment_μB": 0.0}}}], "greatest_binding_energy_of_these_eV": {"r²SCAN": 0.027, "PBEsol": 0.19, "RPBE": 0.13}, "the_methods'_agreement": {"the_closest_form": "attracts in r²SCAN, PBEsol and RPBE", "each_method's_lowest_form": "attracts in r²SCAN, PBEsol and RPBE", "methods_that_prefer_another_form_than_r²SCAN's_by_over_0.02_eV": "none"}, "pairing_constant": {"about": "The number of pairs over the product of the lone guests' numbers, all three counted per host atom, in a dilute solution at equilibrium. It's summed over the listed forms that bind, each by its number of orientations, and has no vibrational or magnetic entropy, so it's good only to an order of magnitude at best. It's less sure where a lone guest rattles on its site, as F does in Cu, whose 24 orientations could as well count as one. The guests may not move fast enough to reach it.", "log10_at_100_°C": {"r²SCAN": 1.8, "PBEsol": 3.7, "RPBE": 2.9}, "log10_at_400_°C": {"r²SCAN": 1.7, "PBEsol": 2.6, "RPBE": 2.2}}, "atoms_near_r²SCAN's_lowest_pair_Å": "Co 0.00 0.00 0.00; S 1.67 -1.67 0.00; Cu 1.79 0.04 1.84; Cu 1.79 0.04 -1.84; Cu -0.04 -1.79 1.84; Cu -0.04 -1.79 -1.84; Cu -1.79 0.01 1.79; Cu -0.01 1.79 1.79; Cu -1.79 0.01 -1.79; Cu -0.01 1.79 -1.79; Cu -1.80 1.80 0.00; Cu 3.58 0.02 0.00; Cu -0.02 -3.58 0.00; Cu 1.79 1.82 0.00; Cu -1.82 -1.79 0.00; Cu 1.79 -3.59 1.81; Cu 1.79 -3.59 -1.81; Cu 3.59 -1.79 1.81; Cu 3.59 -1.79 -1.81; Cu 3.60 -3.60 0.00", "run_times": ["a reference's energy against its size, by r²SCAN in VASP (1 atoms): 138 s on 32 vCPUs (AMD EPYC).", "a reference's energy against its size, by PBEsol in VASP (1 atoms): 50 s on 32 vCPUs (AMD EPYC).", "a reference's energy against its size, by RPBE in VASP (1 atoms): 55 s on 32 vCPUs (AMD EPYC).", "a relaxation by r²SCAN at the quick settings, in VASP, 10 runs (108 to 109 atoms): 539 to 8,077 s each on 32 vCPUs (AMD EPYC, Intel Xeon).", "the strained host, for its stiffness, by r²SCAN in VASP, 6 runs (1 atoms): 391 to 592 s each on 32 vCPUs (AMD EPYC).", "tests of the perfect cell for a distortion and a moment, by r²SCAN in VASP (108 atoms): 4,659 s on 32 vCPUs (AMD EPYC).", "a single point by r²SCAN at the final settings, and on a denser mesh with its density held, in VASP, 11 runs (108 to 109 atoms): 1,331 to 26,465 s each on 32 vCPUs (AMD EPYC, Intel Xeon).", "a search with the learned potential PET-MAD, 5 runs: 32 to 152 s each on 8 vCPUs (AMD EPYC, Intel Xeon).", "a single point by PBEsol at the final settings, in VASP, 6 runs (108 atoms): 366 to 6,598 s each on 32 vCPUs (AMD EPYC, Intel Xeon).", "a single point by RPBE at the final settings, in VASP, 6 runs (108 atoms): 449 to 7,879 s each on 32 vCPUs (AMD EPYC, Intel Xeon)."]}